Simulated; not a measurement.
{"formula": "BaLaBS4", "space_group": "P2_1/m", "property": "surface energy and band edges", "of": {"face": "(1 0 -1)", "termination": "B, with S at 0.45 Å beneath it as cut"}, "method": {"name": "r²SCAN on a slab, with HSE06 for the band edges that are marked so", "program": "dft", "known_error": "In our tests on ten faces, ionisation energies were on average 0.4 eV off in HSE06 and 0.8 in r²SCAN, and up to 1.1 and 1.7 too low (MgO), and seven faces' affinities 0.3 and 0.4 eV off on average, and up to 0.9 and 1.2; the surface energy is untested."}, "notes": ["The cut breaks 7.0 Ba–S (3.19 Å), 3.5 B–S (1.95 Å) and 3.5 La–S (2.92 Å) bonds per nm², for the two new faces together.", "The slab is bare and stoichiometric. A learned potential (PET-OMat) chose its cut and starting positions, from which r²SCAN relaxed it, with its middle held. A reconstruction may have been missed.", "The remaining notes are on the crystal's structure and ground state.", "The gap in r²SCAN is typically 20 to 30% too narrow, by our tests."], "structure": {"cell": {"a": 6.136, "b": 6.484, "c": 8.634, "beta": 108.96}, "sites": [["Ba", "2e", 0.2011, 0.25, 0.4206], ["La", "2e", 0.281, 0.25, 0.9552], ["B", "2e", 0.6961, 0.25, 0.7986], ["S", "2e", 0.8564, 0.25, 0.0383], ["S", "2e", 0.8943, 0.25, 0.6622], ["S", "4f", 0.4991, 0.509, 0.2482]], "relaxed_in": "r²SCAN", "starting_structure": "a calculated one from the Alexandria database", "slab": {"atoms": 42, "thickness_A": 17.0, "surface_cell": {"a": 6.48, "b": 8.82, "gamma": 90.0}}}, "values": {"surface_energy_J_per_m2": 0.43, "ionisation_energy_eV": 5.12, "electron_affinity_eV": 2.53, "ionisation_energy_hse06_eV": 5.48, "electron_affinity_hse06_eV": 2.38, "gap_at_face_eV": 2.59, "tensile_surface_stress_averaged_over_directions_N_per_m": 0.8, "outer_atoms_move_out_from_slab_middle_A": {"B": -0.39}}, "ground_state": {"method": "r²SCAN", "program": "dft", "energy_above_hull_meV_per_atom": 0, "magnetic_order": "none"}, "notes_on_the_results": {"notes": ["Another cut of this face gives 0.48 J/m²."]}, "run_times": {"this_property": ["The learned potential PET-OMat, first guess at the structure, which DFT may not use (14 atoms): 8 s on 4 vCPUs (Intel Xeon).", "The learned potential PET-OMat, screening and relaxations of candidate slabs, 3 runs (at most 128 atoms): from 32 s (1 face) to 4.4 min (12 faces) on 16 vCPUs (AMD EPYC), summing to 6.1 min.", "r²SCAN relaxation in a fixed cell, 8 runs (cell with vacuum): from 15 s (28 atoms, 9 k-points, 5 steps) to 39 s (70 atoms, 4 k-points, 6 steps) on 16 vCPUs (AMD EPYC), summing to 2.9 min.", "r²SCAN single point, 9 runs (cell with vacuum): from 11 s (28 atoms, 16 k-points) to 22 s (70 atoms, 9 k-points) on 16 vCPUs (AMD EPYC), summing to 2.2 min.", "r²SCAN single point, 6 runs: from 12 s (14 atoms, 54 k-points) to 20 s (28 atoms, 4 k-points, cell with vacuum) on 4 vCPUs (AMD EPYC), summing to 91 s.", "r²SCAN single point with band energies, 4 runs (cell with vacuum): from 24 s (42 atoms, 16 k-points, bands at 16 k-points) to 82 s (70 atoms, 9 k-points, bands at 20 k-points) on 16 vCPUs (AMD EPYC), summing to 2.9 min.", "r²SCAN single point with band energies, 2 runs (14 atoms, bands at 1 k-point): 8 s (24 k-points) and 10 s (30 k-points) on 4 vCPUs (AMD EPYC).", "HSE06 single point with band energies (14 atoms, 30 k-points, bands at 2 k-points): 15 s on 16 vCPUs (AMD EPYC).", "HSE06 single point, 4 runs (4 k-points, cell with vacuum): from 22 s (28 atoms) to 97 s (42 atoms) on 16 vCPUs (AMD EPYC), summing to 2.8 min.", "Together these used 4.7 vCPU-hours.", "These runs were for 4 cuts of its faces together."]}}